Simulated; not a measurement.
{"formula": "BaNiSn3", "space_group": "I4mm", "property": "shifts of the vibrations at Γ with pressure", "method": {"name": "harmonic modes at Γ, from force constants by perturbation theory in r²SCAN, in cells with 2% less and more volume, with the shape and atoms relaxed", "program": "The DFT code, with our own scripts for the modes and their slopes", "known_error": "In our only test on a metal, Sb, the slope was nearly twice the measured one, while in 14 insulators without moments, half of 62 measured slopes, all under 10 cm⁻¹ per GPa, were met within 0.4."}, "notes": ["A Grüneisen parameter is −d ln ν/d ln V, and a slope is that times the frequency over the bulk modulus, both at zero pressure and 0 K.", "In our tests, two codes' Grüneisen parameters differed by up to 0.15 for lines above 170 cm⁻¹, and mostly by up to 0.4 for those from 90 to 150, and none under 90 was compared. For a line near 90 cm⁻¹ that pressure softens fast, they were −5.9 and −4.4.", "In our tests on 20 non-magnetic metals in r²SCAN, 1.5 times the k-points along each axis changed the highest line's Grüneisen parameter by 3% or less in 18, and by 10 and 14% in the other two.", "The k-points can move a metal's low modes far: in our tests a denser mesh raised one by half in one metal, and made a large imaginary one real in another.", "The values leave out spin–orbit coupling."], "caution": "Some of these results are doubtful; see the notes after them.", "values": {"highest_mode_slope_cm-1_per_GPa": 7.3, "highest_mode_gruneisen_parameter": 2.35, "least_gruneisen_parameter_of_modes_from_50_cm-1": 1.2, "modes": [{"frequency_cm-1": 77, "symmetry": "E", "allowed_in": "Raman and infrared", "gruneisen_parameter": 1.2, "slope_cm-1_per_GPa": 1.5, "kinetic_energy_and_motion": "Sn 58%, Ba 24%, Ni 18%"}, {"frequency_cm-1": 93, "symmetry": "A1", "allowed_in": "Raman and infrared", "gruneisen_parameter": 1.9, "slope_cm-1_per_GPa": 2.8, "kinetic_energy_and_motion": "Ba 63%, Sn 29%"}, {"frequency_cm-1": 101, "symmetry": "E", "allowed_in": "Raman and infrared", "gruneisen_parameter": 1.8, "slope_cm-1_per_GPa": 3.0, "kinetic_energy_and_motion": "Sn 75%, Ba 20%"}, {"frequency_cm-1": 104, "symmetry": "B1", "allowed_in": "Raman", "gruneisen_parameter": 1.4, "slope_cm-1_per_GPa": 2.3, "kinetic_energy_and_motion": "Sn 100%"}, {"frequency_cm-1": 122, "symmetry": "E", "allowed_in": "Raman and infrared", "gruneisen_parameter": 1.8, "slope_cm-1_per_GPa": 3.5, "kinetic_energy_and_motion": "Sn 67%, Ba 31%"}, {"frequency_cm-1": 151, "symmetry": "A1", "allowed_in": "Raman and infrared", "gruneisen_parameter": 1.6, "slope_cm-1_per_GPa": 4.0, "kinetic_energy_and_motion": "Sn 86%"}, {"frequency_cm-1": 186, "symmetry": "E", "allowed_in": "Raman and infrared", "gruneisen_parameter": 2.31, "slope_cm-1_per_GPa": 7.0, "kinetic_energy_and_motion": "Ni 65%, Sn 34%"}, {"frequency_cm-1": 191, "symmetry": "A1", "allowed_in": "Raman and infrared", "gruneisen_parameter": 2.35, "slope_cm-1_per_GPa": 7.3, "kinetic_energy_and_motion": "Ni 80%, Sn 20%"}], "bulk_modulus_GPa": 62, "percent_change_of_axes_for_1_percent_of_volume": {"a": 0.33, "c": 0.34}}, "structure": {"cell": {"a": 4.833, "c": 10.971}, "sites": [["Ba", "2a", 0, 0, 0], ["Ni", "2a", 0, 0, 0.3417], ["Sn", "2a", 0, 0, 0.5739], ["Sn", "4b", 0, 0.5, 0.2512]], "relaxed_in": "r²SCAN", "starting_structure": "a calculated one from the Materials Project"}, "ground_state": {"method": "r²SCAN", "program": "dft", "energy_above_hull_meV_per_atom": 10, "magnetic_order": "none"}, "notes_on_the_results": {"notes": ["If it's really a metal, free electrons largely hide the infrared lines.", "A separate calculation of its harmonic spectrum, by frozen waves, found no imaginary mode at its own wavevectors."]}, "run_times": {"this_property": ["r²SCAN relaxation in a fixed cell, 5 runs (5 atoms, 800 k-points): from 8 s (1 step) to 15 s (4 steps) on 16 vCPUs (AMD EPYC), summing to 58 s.", "r²SCAN DFPT Γ-point phonons with their ground state, 3 runs (5 atoms, 800 k-points): 5.9 to 7.1 min each on 16 vCPUs (AMD EPYC), summing to 20 min.", "Together these used 5.5 vCPU-hours."]}}